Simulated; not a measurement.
{"formula": "Sr2MnPdO6", "space_group": "R-3m", "property": "refractive index and optical absorption", "method": {"name": "r²SCAN+U by independent particles, moved to HSE06's gap, without excitons, local fields, phonons or spin–orbit coupling", "program": "dft", "known_error": "We have no test on magnets, and in our tests on 54 other crystals with direct gaps over 1.2 eV, it missed the refractive index measured below the gap by 3% on average."}, "notes": ["The onsets share the error of HSE06's gap. In our tests on 44 magnetic insulators of 3d metals, HSE06 missed the measured gap, mostly an edge of absorption, by 0.7 eV on average, and was usually too wide.", "The remaining notes are on the crystal's structure and ground state.", "In our tests on oxides, the gap in r²SCAN with a U missed measured ones by 0.5 eV on average, and was about as often too wide as too narrow.", "r²SCAN+U can choose the wrong magnetic order, or give one to a crystal that really has none."], "caution": "Some of these results are doubtful; see the notes after them.", "structure": {"cell": {"a": 5.517, "c": 28.199}, "sites": [["Sr", "6c", 0, 0, 0.1193], ["Sr", "6c", 0, 0, 0.2922], ["Mn", "3a", 0, 0, 0], ["Mn", "3b", 0, 0, 0.5], ["Pd", "6c", 0, 0, 0.411], ["O", "18h", 0.1588, 0.8412, 0.0395], ["O", "18h", 0.1554, 0.8446, 0.4576]], "relaxed_in": "r²SCAN+U (U = 1.7 eV on Mn)", "starting_structure": "a calculated one from the Alexandria database"}, "values": {"refractive_index_at_long_wavelengths": 2.55, "electronic_permittivity": 6.49, "refractive_index_at_589_nm": 3.2, "refractive_index_at_589_nm_by_polarisation": {"across c": 3.23, "along c": 3.14}, "birefringence_at_long_wavelengths": 0.121, "birefringence_at_589_nm": 0.244, "abbe_number": null, "onset_of_direct_absorption_at_1_per_μm_eV": 2.06, "onset_above_band_gap_eV": 0.05, "onset_of_direct_absorption_at_10_per_μm_eV": 2.34, "direct_absorption_at_589_nm_per_μm": 3.6, "efficiency_of_an_ideal_solar_cell_0.5_μm_thick_by_direct_absorption_percent": 21.1}, "ground_state": {"method": "r²SCAN+U", "program": "dft", "energy_above_hull_meV_per_atom": 58, "magnetic_order": "antiferromagnetic"}, "notes_on_the_results": {"notes": ["Every transition is moved up by 1.17 eV, which makes the least direct gap 2.03 eV, as in HSE06. That is also its band gap, to within 0.02 eV.", "The transition across r²SCAN+U's least direct gap is weak: its Kane energy 2|p|²/m is 0.03 eV, as a mean over polarisations (0.04 across c and 0.03 along c). The first transition at that point whose mean Kane energy is 1 eV or more lies 2.20 eV higher.", "The polarisations' onsets lie close together: their spread, from where one reaches 1 per μm to where all do, is 0.07 eV.", "Up to 9 eV, the mean ε₂, smoothed by 0.1 eV, has peaks of 3.2 at 2.4 eV, 5.9 at 3.2 eV, 5.7 at 4.5 eV and 7.5 at 5.5 eV.", "Light of 589 nm lies above the direct gap, so the index there is the real part of a complex one, which we haven't tested and which can change fast with the wavelength. The mean index doesn't rise from 656 nm to 486, where it is 2.87 and 2.77, so it has no Abbe number.", "Sunlight (AM1.5G) offers 14.3 mA/cm² above the band gap of 2.01 eV, of which a film 500 nm thick on a mirror, with no reflection at its front, absorbs 13.4. With only the radiative loss of a perfect absorber with that gap, a film's efficiency would be 21.1%. That is as uncertain as the absorption near the edge.", "The shift exceeds the gap that it corrects, so the strength of the absorption near the edge is uncertain. Where that absorption is strong, the index is uncertain too, even at long wavelengths. In a magnet one shift for all transitions is crude, and those within an ion's own shell, which colour many such crystals, are missing.", "The order of its spins splits polarisations that the given structure makes alike, so the spread of the onsets is unsure, and the birefringence may owe something to that order."]}, "run_times": {"this_property": ["HSE06 single point with band energies (40 atoms, 18 k-points, bands at 8 k-points, spin-polarised): 1.9 min on 32 vCPUs (AMD EPYC).", "r²SCAN+U single point with independent-particle optics (40 atoms, 100 k-points, 369 bands, k·p interpolation between the k-points, spin-polarised): 4.5 min on 16 vCPUs (AMD EPYC).", "r²SCAN+U single point with independent-particle optics (40 atoms, 100 k-points, 1 k-point for the optics, 130 empty bands, spin-polarised): 2.8 min on 16 vCPUs (AMD EPYC).", "Together these used 2.9 vCPU-hours."]}}